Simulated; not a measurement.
{"material": "Pnma PtSi(101) on Pm-3m MgPd(110)", "family": "joints between two conductors", "design": {"substrate": "MgPd", "film": "PtSi", "fit": 1}, "method": "One abrupt interface between two stoichiometric slabs in vacuum, at 0 K, with the film strained to the substrate. Indices are on the axes of each space group's standard setting. Each crystal was relaxed beforehand in r²SCAN+rVV10 in VASP. The learned potential PET-MAD ranked its faces and endings, and with D3 chose the arrangement, and but for magnetic metals and some other magnets set the film's thinning and inner displacements and each slab's far face, which DFT holds as they are. r²SCAN+rVV10 in our DFT code (PAW, 480 eV, dipole correction) relaxed up to 6 Å on each side of the interface, and the same atoms of each slab alone, for up to three pairs of endings. The values are those of the pair with the highest work of separation less the cost of its two cuts, which is the potential's less what the bare slabs gain in DFT.", "check_against_measurements": {"summary": "The works were compared with published values for 30 pairs. The 6 pairs of solid elements, whose values rest on estimated surface energies, were 0.27 J/m² off (root mean square), but the 24 of a metal on a carbide, nitride or boride, mostly measured as liquid drops and then raised by 28% (the median by which the solid metals' calculated surface energies exceed their liquids' measured surface tensions), were 1.3 J/m² too high on average, and their differences hardly beat predicting none (1.15 against 1.26 J/m²). The work functions of 41 faces, nearly all of elements, were 0.31 eV off, and 0.11 eV too low on average. Works between other compounds, and the distance, are unchecked. About a fifth of the library was added after this comparison: most of its magnets, ordered alloys and semimetals, every crystal of over 24 atoms, and those with Pr, Nd or a noble gas.", "properties": {"work of separation": {"bar": "missed, with an error in a change of 1.18 J/m², against a bar of 0.45 and 1.44 for predicting no change", "least_change_taken_as_resolved": "1.45 J/m²"}, "contact potential": {"bar": "missed, with an error in a change of 0.41 eV, against a bar of 0.30 and 0.82 for predicting no change", "least_change_taken_as_resolved": "0.45 eV"}}}, "warnings": ["Nothing tests how far the two crystals would react in time, or whether this interface could be grown. Other faces, endings or oxygen contents can give very different values."], "substrate": {"formula": "MgPd", "space_group": "Pm-3m", "lattice_lengths_A": [3.142, 3.142, 3.142], "face": "(110)", "cells_in_the_ending": 1, "outer_planes_before_relaxing": "MgPd, MgPd at 2.2 Å", "on_the_relaxed_bare_face": "each element's outermost atom lies at a depth of 0.0 Å for Mg and 0.3 Å for Pd", "bare_work_function_eV": 4.2}, "film": {"formula": "PtSi", "space_group": "Pnma", "lattice_lengths_A": [5.611, 3.606, 5.932], "face": "(101)", "cells_in_the_ending": 1, "outer_planes_before_relaxing": "Pt₂Si, Si at 0.9 Å, Si at 1.7 Å, Pt₂Si at 2.5 Å", "on_the_relaxed_bare_face": "each element's outermost atom lies at a depth of 0.0 Å for Si and 0.6 Å for Pt", "note": "The lattice lengths are the unstrained crystal's, and the bare levels the strained film's.", "bare_work_function_eV": 5.07}, "fit": "3 cells of PtSi(101) on 6 of MgPd(110), with [1-1-1] along [1-10], in 83.8 Å² and 144 atoms; the film is strained by −0.4% and −4.8% in the plane and +2.8% along its normal", "values": {"work_of_separation_J_per_m2": 2.58, "shortest_distance_across_A": 2.4, "contact_potential_eV": 0.87}, "standard_errors": {}, "definitions": {"work_of_separation_J_per_m2": "The energy to part the interface into two relaxed slabs, with the film still strained.", "shortest_distance_across_A": "The shortest distance between an atom of the substrate and one of the film.", "contact_potential_eV": "The film's work function less the substrate's, on the bare faces that join."}, "search": ["the learned potential PET-MAD, with D3's dispersion, relaxed 32 placings, and has a work of separation of 2.75 J/m² for this one", "MgPd ends, before relaxing and in one cell of its face, in MgPd, MgPd at 2.2 Å", "PtSi ends, before relaxing and in one cell of its face, in Pt₂Si, Si at 0.9 Å, Si at 1.7 Å, Pt₂Si at 2.5 Å"], "other_endings": [], "bonding": "shortest distance across 2.40 Å (Si–Pd, the film's atom first); contacts within 1.17 times their covalent radii and 0.7 Å of both atoms' shortest: Si–Pd 3.6 per nm² at 2.40–2.63 Å, Si–Mg 4.8 per nm² at 2.64–2.89 Å, Pt–Pd 8.4 per nm² at 2.65–3.09 Å, Pt–Mg 14.3 per nm² at 2.70–3.16 Å", "structure": {"cell_A": [[0.0, 8.887, 0.0], [-9.427, -4.444, 0.0], [0.0, 0.0, 38.4]], "symbols": "Mg Pd Mg Pd Mg Pd Mg Pd Mg Pd Mg Pd Mg Pd Mg Pd Mg Pd Mg Pd Mg Pd Mg Pd Mg Pd Mg Pd Mg Pd Mg Pd Mg Pd Mg Pd Mg Pd Mg Pd Mg Pd Mg Pd Mg Pd Mg Pd Mg Pd Mg Pd Mg Pd Mg Pd Mg Pd Mg Pd Mg Pd Mg Pd Mg Pd Mg Pd Mg Pd Mg Pd Pt Pt Si Si Si Si Pt Pt Pt Pt Si Si Si Si Pt Pt Pt Pt Si Si Si Si Pt Pt Pt Pt Si Si Si Si Pt Pt Pt Pt Si Si Si Si Pt Pt Pt Pt Si Si Si Si Pt Pt Pt Pt Si Si Si Si Pt Pt Pt Pt Si Si Si Si Pt Pt Pt Pt Si Si Si Si Pt Pt", "substrate_atoms": 72, "positions_from_the_learned_potential_A": [[-6.28, 2.22, 7.12], [-4.71, 0.0, 7.35], [-6.28, -0.0, 9.44], [-4.71, 2.22, 9.41], [-6.28, 2.22, 11.63], [-4.71, 0.0, 11.63], [-6.3, 0.0, 13.81], [-4.69, 2.21, 13.81], [-6.29, 2.22, 15.92], [-4.72, -0.01, 15.96], [-6.19, -0.09, 18.26], [-4.81, 2.31, 18.04], [-6.28, -2.22, 7.12], [-4.71, 4.44, 7.35], [-6.28, 4.44, 9.44], [-4.71, 6.66, 9.41], [-6.28, -2.22, 11.63], [-4.71, 4.44, 11.63], [-6.28, 4.44, 13.83], [-4.7, 6.67, 13.8], [-6.28, -2.23, 15.95], [-4.74, 4.45, 16.08], [-6.31, 4.49, 18.52], [-4.67, -2.17, 18.07], [-3.14, 2.22, 7.12], [-1.57, 0.0, 7.35], [-3.14, -0.0, 9.44], [-1.57, 2.22, 9.41], [-3.14, 2.22, 11.63], [-1.57, -0.0, 11.63], [-3.12, 0.0, 13.84], [-1.57, 2.22, 13.83], [-3.1, 2.26, 16.04], [-1.51, -0.01, 16.05], [-3.14, 0.18, 18.08], [-1.53, 2.23, 18.47], [-3.14, 6.67, 7.12], [-1.57, 4.44, 7.35], [-3.14, 4.44, 9.44], [-1.57, 6.66, 9.41], [-3.14, 6.67, 11.63], [-1.57, 4.44, 11.63], [-3.13, 4.45, 13.87], [-1.55, 6.67, 13.83], [-3.11, 6.66, 16.0], [-1.57, 4.45, 16.17], [-3.22, 4.37, 18.38], [-1.74, 6.63, 18.42], [-0.0, 2.22, 7.12], [-7.86, 4.44, 7.35], [-9.43, 4.44, 9.44], [-7.86, -2.22, 9.41], [0.0, 2.22, 11.63], [-7.86, 4.44, 11.63], [-9.41, 4.45, 13.85], [-7.87, -2.21, 13.82], [-0.05, 2.22, 16.05], [-7.85, 4.43, 16.07], [-9.37, 4.34, 18.38], [-7.84, -2.32, 18.02], [-0.0, 6.67, 7.12], [-7.86, 0.0, 7.35], [-9.43, -0.0, 9.44], [-7.86, 2.22, 9.41], [0.0, 6.67, 11.63], [-7.86, 0.0, 11.63], [-0.02, 4.44, 13.87], [-7.88, 2.22, 13.81], [-0.03, 6.65, 16.09], [-7.86, 0.0, 16.04], [-9.29, -0.02, 18.41], [-7.74, 2.12, 18.07], [-1.25, 5.23, 31.19], [-1.26, 0.76, 31.14], [-8.42, 1.52, 31.28], [-0.39, 2.91, 30.56], [-2.72, 1.74, 29.62], [-0.93, 6.05, 29.04], [-1.84, 3.85, 28.69], [-8.12, 2.31, 28.67], [-2.72, 1.64, 27.13], [-8.98, 0.14, 27.07], [-0.48, 2.4, 26.9], [-8.11, 2.29, 26.26], [-1.0, 5.59, 25.42], [-2.36, 2.51, 24.8], [-0.16, 7.76, 24.58], [-0.13, 3.3, 24.54], [-1.0, 5.59, 23.0], [-0.99, 1.13, 22.92], [-8.19, 1.94, 22.75], [-0.12, 3.3, 22.08], [-2.4, 2.21, 21.05], [-0.65, 6.62, 20.56], [-1.56, 4.39, 20.51], [-7.82, 2.94, 20.61], [-4.4, 6.72, 31.19], [-4.4, 2.24, 31.14], [-2.13, 7.45, 31.28], [-3.53, 4.39, 30.56], [-5.86, 3.22, 29.62], [-4.07, -1.36, 29.04], [-4.99, 5.33, 28.69], [-1.84, -0.66, 28.67], [-5.87, 3.12, 27.13], [-2.7, 6.07, 27.07], [-3.62, 3.88, 26.9], [-1.83, -0.67, 26.26], [-4.15, -1.82, 25.42], [-5.51, 4.02, 24.77], [-3.27, 0.32, 24.57], [-3.25, 4.75, 24.58], [-4.15, -1.91, 23.02], [-4.12, 2.53, 22.97], [-1.94, 7.81, 22.64], [-3.26, 4.67, 22.15], [-5.48, 3.38, 21.05], [-3.86, -1.17, 20.24], [-4.66, 5.57, 20.54], [-1.75, -0.04, 20.43], [-7.54, -0.69, 31.19], [-7.54, 3.72, 31.14], [-5.28, 0.04, 31.28], [-6.67, -3.01, 30.56], [-9.0, -4.19, 29.62], [-7.21, 0.12, 29.04], [-8.13, -2.07, 28.69], [-4.98, 0.83, 28.67], [-9.01, 4.61, 27.13], [-5.84, -1.34, 27.07], [-6.77, 5.37, 26.9], [-4.97, 0.81, 26.26], [-7.29, -0.34, 25.42], [-8.66, -3.39, 24.77], [-6.42, 1.83, 24.59], [-6.42, -2.61, 24.56], [-7.28, -0.32, 23.0], [-7.29, 4.16, 23.02], [-5.0, 0.31, 22.68], [-6.38, -2.67, 22.05], [-8.75, -3.72, 21.1], [-6.92, 0.71, 20.67], [-7.83, -1.53, 20.53], [-4.55, 1.1, 20.47]], "relaxed_positions_A": [[-6.28, 2.22, 7.12], [-4.71, 0.0, 7.35], [-6.28, -0.0, 9.44], [-4.71, 2.22, 9.41], [-6.28, 2.22, 11.63], [-4.71, 0.0, 11.63], [-6.29, -0.01, 13.82], [-4.69, 2.2, 13.81], [-6.29, 2.21, 15.94], [-4.69, -0.02, 16.0], [-6.17, -0.14, 18.29], [-4.8, 2.28, 18.03], [-6.28, -2.22, 7.12], [-4.71, 4.44, 7.35], [-6.28, 4.44, 9.44], [-4.71, 6.66, 9.41], [-6.28, -2.22, 11.63], [-4.71, 4.44, 11.63], [-6.28, 4.43, 13.84], [-4.71, 6.65, 13.8], [-6.26, -2.25, 15.99], [-4.72, 4.43, 16.09], [-6.29, 4.45, 18.56], [-4.63, -2.18, 18.11], [-3.14, 2.22, 7.12], [-1.57, 0.0, 7.35], [-3.14, -0.0, 9.44], [-1.57, 2.22, 9.41], [-3.14, 2.22, 11.63], [-1.57, 0.0, 11.63], [-3.11, -0.01, 13.85], [-1.56, 2.21, 13.84], [-3.08, 2.24, 16.08], [-1.5, -0.02, 16.08], [-3.11, 0.14, 18.15], [-1.49, 2.2, 18.55], [-3.14, 6.67, 7.12], [-1.57, 4.44, 7.35], [-3.14, 4.44, 9.44], [-1.57, 6.66, 9.41], [-3.14, 6.67, 11.63], [-1.57, 4.44, 11.63], [-3.13, 4.44, 13.88], [-1.54, 6.66, 13.83], [-3.1, 6.65, 16.01], [-1.56, 4.44, 16.18], [-3.22, 4.34, 18.46], [-1.67, 6.58, 18.35], [-0.0, 2.22, 7.12], [-7.86, 4.44, 7.35], [-9.43, 4.44, 9.44], [-7.86, -2.22, 9.41], [0.0, 2.22, 11.63], [-7.86, 4.44, 11.63], [-9.4, 4.44, 13.86], [-7.86, -2.21, 13.83], [-0.03, 2.21, 16.1], [-7.84, 4.43, 16.1], [-9.36, 4.32, 18.41], [-7.82, -2.35, 18.08], [-0.0, 6.67, 7.12], [-7.86, 0.0, 7.35], [-9.43, -0.0, 9.44], [-7.86, 2.22, 9.41], [0.0, 6.67, 11.63], [-7.86, 0.0, 11.63], [-0.01, 4.43, 13.88], [-7.87, 2.22, 13.8], [0.0, 6.63, 16.11], [-7.84, -0.02, 16.06], [-9.3, -0.05, 18.42], [-7.71, 2.07, 18.11], [-1.3, 5.21, 31.25], [-1.3, 0.74, 31.2], [-8.46, 1.5, 31.34], [-0.43, 2.89, 30.62], [-2.76, 1.72, 29.67], [-0.97, 6.03, 29.09], [-1.89, 3.83, 28.75], [-8.17, 2.29, 28.73], [-2.77, 1.62, 27.19], [-9.02, 0.12, 27.13], [-0.53, 2.38, 26.95], [-8.16, 2.27, 26.31], [-1.05, 5.57, 25.48], [-2.4, 2.51, 24.83], [-0.18, 7.74, 24.65], [-0.15, 3.29, 24.6], [-1.04, 5.6, 23.06], [-1.03, 1.14, 22.97], [-8.23, 1.93, 22.78], [-0.15, 3.29, 22.15], [-2.43, 2.21, 21.0], [-0.67, 6.61, 20.52], [-1.54, 4.4, 20.57], [-7.87, 2.98, 20.64], [-4.44, 6.69, 31.25], [-4.44, 2.22, 31.2], [-2.18, 7.42, 31.34], [-3.57, 4.37, 30.62], [-5.9, 3.2, 29.67], [-4.11, -1.38, 29.09], [-5.03, 5.31, 28.75], [-1.88, -0.68, 28.73], [-5.91, 3.1, 27.19], [-2.74, 6.04, 27.13], [-3.67, 3.86, 26.95], [-1.87, -0.69, 26.31], [-4.19, -1.84, 25.48], [-5.54, 4.0, 24.8], [-3.29, 0.32, 24.63], [-3.29, 4.75, 24.61], [-4.2, -1.86, 23.07], [-4.16, 2.55, 23.02], [-1.98, 7.81, 22.7], [-3.29, 4.7, 22.17], [-5.53, 3.46, 21.12], [-3.93, -1.08, 20.35], [-4.72, 5.64, 20.6], [-1.75, -0.08, 20.48], [-7.58, -0.71, 31.25], [-7.59, 3.7, 31.2], [-5.32, 0.02, 31.34], [-6.71, -3.04, 30.62], [-9.04, -4.21, 29.67], [-7.26, 0.1, 29.09], [-8.17, -2.09, 28.75], [-5.02, 0.8, 28.73], [-9.05, 4.58, 27.19], [-5.88, -1.36, 27.13], [-6.81, 5.34, 26.95], [-5.01, 0.79, 26.31], [-7.33, -0.36, 25.48], [-8.69, -3.4, 24.8], [-6.45, 1.82, 24.66], [-6.45, -2.62, 24.62], [-7.32, -0.3, 23.06], [-7.33, 4.15, 23.07], [-5.05, 0.35, 22.72], [-6.44, -2.65, 22.13], [-8.79, -3.69, 21.1], [-7.01, 0.75, 20.63], [-7.85, -1.51, 20.59], [-4.63, 1.19, 20.52]], "largest_force_eV_per_A": 0.038}, "run_times": ["structure search with the learned potential PET-MAD and D3 (144 atoms): 239 s on 16 vCPUs (AMD EPYC).", "r²SCAN+rVV10 relaxation of a slab in our DFT code, 3 runs (72 to 144 atoms): 98 to 439 s each on 16 vCPUs (Intel Xeon).", "r²SCAN+rVV10 single point of a slab in our DFT code, 3 runs (72 to 144 atoms): 89 to 460 s each on 16 vCPUs (Intel Xeon)."]}